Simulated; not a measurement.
{"title": "The resistivity that dilute Ru adds to Mo3Al", "method": "Plane-wave PAW DFT in our DFT code, at 570 eV with a Fermi–Dirac smearing of 0.1 eV. In a small cell of 64 sites, r²SCAN relaxed each defect from one or more shaken starts with no symmetry, and the lowest end was searched for lower electronic and magnetic states in each functional but LAK, which is run without spin, and only where r²SCAN finds no moment. A moment that gains under 0.01 eV is dropped. That form, and up to two within 0.2 eV of it, were then relaxed with their symmetry held in a large cell of 216 sites at the crystal's own lattice, which chose between them. The resistivity is that of a lone defect in the infinite metal, to all orders in the large cell's self-consistent potential (on 3×3×3 k-points), and is averaged over its equivalent sites and orientations. One at.% is one defect for each 100 of the crystal's atoms. PBEsol, RPBE and LAK take the same structure, scaled to their own volume of the crystal. It's the cold, dilute limit, with no phonons, clusters or Kondo effect, and with no spin–orbit coupling unless that is named.", "our tests": "In our r²SCAN tests on about ten symmetric defects in six good metals, a denser mesh or a smearing of 0.04 eV changed the resistivity by at most 2%, and a cell of half the size by at most 4% (or 5% for one very weak scatterer). On 28 impurities' places, about twice as many fresh starts of the same kinds found nothing lower by more than about 0.01 eV, but other kinds of start often did. The functionals' spread is no bound on the error. Where H, B, C, N, O, F, P, S, Cl or Ar stands for a host atom, it was also searched from farther off that site. That found a lower form or pair at about one site in five, as their records say. Other guests had that search only in a few roomy hosts. About 600 of the searched sites also had a wider search in VASP, which led to a still lower form or pair at about 4% of them, so some of the rest probably have one too.", "lab check": "This method passed its lab check on elemental metals. The main method differed from the measured residual resistivities of 67 solutes and vacancies, in 12 elemental metals, by 30% on average, where our limit for passing is 35%. The 6 vacancies were off by a factor of 1.6 on average (5 too high), and the 12 solutes in cobalt by a factor of 1.6 on average (11 too low). The worst was a magnetic solute, too low by a factor of 4.9 in r²SCAN, but within a quarter in three other functionals. The main method differed from 6 less certain values, among them Ru's only two, by a factor of 2.3 on average. We found no measurement for Rh, Ir or a compound.", "host": {"formula": "Mo3Al", "structure": "A15", "space group": "Pm-3n (223)", "a, b and c in r²SCAN, Å": [4.947, 4.947, 4.947]}, "defects": [{"defect": "Ru on the Al site", "the added resistivity in the dilute limit, in µΩ·cm per at.%, as a mean over directions": {"r²SCAN": 60.5, "PBEsol": 63.9, "RPBE": 60.6, "LAK": 54.5}, "the methods' range, as % of their mean": 16, "that resistivity from the small cell, in r²SCAN": {"relaxed": 61.4, "with the host's atoms left on their sites": 60.9}, "the relaxed defect, in r²SCAN": {"nearest atoms' distances from it, Å (and those of their sites in the perfect crystal)": ["12 Mo at 2.76 (2.77)"], "largest move of a host atom, Å": 0.01, "swelling of the crystal at a fixed number of sites, Å³, from the stress": 1.2, "Bader charge, e": -0.9, "host atoms' median Bader charges, e": {"Al": 1.17, "Mo": -0.39}}, "search": {"starts": 1}}, {"defect": "Ru on the Mo site", "the added resistivity in the dilute limit, in µΩ·cm per at.%, as a mean over directions": {"r²SCAN": 13.9, "PBEsol": 12.6, "RPBE": 13.7, "LAK": 15.7}, "the methods' range, as % of their mean": 22, "that resistivity from the small cell, in r²SCAN": {"relaxed": 13.5, "with the host's atoms left on their sites": 12.5}, "the relaxed defect, in r²SCAN": {"nearest atoms' distances from it, Å (and those of their sites in the perfect crystal)": ["2 Mo at 2.49 (2.47)", "4 Al at 2.74 (2.77)", "8 Mo at 3.03 (3.03)"], "largest move of a host atom, Å": 0.02, "swelling of the crystal at a fixed number of sites, Å³, from the stress": -2.0, "Bader charge, e": -1.4, "host atoms' median Bader charges, e": {"Al": 1.17, "Mo": -0.39}}, "search": {"starts": 1}}], "where it sits": {"about": "Each place's energy over the lowest one's, in eV, with any host atom that it replaces returned to the crystal. Vibrations are left out, and this doesn't say how much dissolves. The energies depend on the host's chemical potentials, and are given at the two outer bounds, where one of its own point defects costs nothing. A compound that forms a second phase first can stop an eV or more short of either. A functional is left out if those defects lack it, or if in it they would form by themselves. A place that is lowest at both bounds is lowest at any composition, and otherwise these don't settle it.", "at the bound that is rich in Mo": {"on the Al site": {"r²SCAN": 0.0, "PBEsol": 0.0, "RPBE": 0.0}, "on the Mo site": {"r²SCAN": 0.32, "PBEsol": 0.36, "RPBE": 0.3}}, "at the bound that is rich in Al": {"on the Al site": {"r²SCAN": 2.44, "PBEsol": 2.36, "RPBE": 2.22}, "on the Mo site": {"r²SCAN": 0.0, "PBEsol": 0.0, "RPBE": 0.0}}, "halfway between those": {"on the Al site": {"r²SCAN": 1.06, "PBEsol": 1.0, "RPBE": 0.96}, "on the Mo site": {"r²SCAN": 0.0, "PBEsol": 0.0, "RPBE": 0.0}}}, "series": ["The resistivity of Ru in place of an atom in conductors for wiring", "The resistivity of foreign atoms on the Al site of Mo3Al", "The resistivity of foreign atoms on the Mo site of Mo3Al"], "structures, in r²SCAN": {"crystal": {"primitive vectors, Å": [[4.9469, 0.0, 0.0], [0.0, 4.9469, 0.0], [0.0, 0.0, 4.9469]], "atoms, Å": ["Al 0 0 0", "Al 2.4735 2.4735 2.4735", "Mo 1.2367 0 2.4735", "Mo 3.7102 0 2.4735", "Mo 0 2.4735 1.2367", "Mo 0 2.4735 3.7102", "Mo 2.4735 3.7102 0", "Mo 2.4735 1.2367 0"], "supercell, in primitive vectors": [[3, 0, 0], [0, 3, 0], [0, 0, 3]]}, "Ru on the Al site": {"place in the crystal, Å": [0.0, 0.0, 0.0], "nearest atoms, from there": ["Ru 0 0 0", "Mo 1.241 0 2.469", "Mo 0 2.469 1.241", "Mo 2.469 1.241 0", "Mo 1.241 0 -2.469", "Mo 0 2.469 -1.241", "Mo 0 -2.469 1.241", "Mo 2.469 -1.241 0", "Mo 0 -2.469 -1.241", "Mo -1.241 0 2.469", "Mo -2.469 1.241 0", "Mo -1.241 0 -2.469", "Mo -2.469 -1.241 0", "Al 2.477 2.477 2.477", "Al 2.477 2.477 -2.477", "Al 2.477 -2.477 2.477", "Al 2.477 -2.477 -2.477", "Al -2.477 2.477 2.477", "Al -2.477 2.477 -2.477", "Al -2.477 -2.477 2.477", "Al -2.477 -2.477 -2.477"]}, "Ru on the Mo site": {"place in the crystal, Å": [1.237, 0.0, 2.473], "nearest atoms, from there": ["Ru 0 0 0", "Mo 2.485 0 0", "Mo -2.485 0 0", "Al -1.223 0 -2.455", "Al 1.223 2.455 0", "Al -1.223 0 2.455", "Al 1.223 -2.455 0", "Mo -1.243 2.475 -1.235", "Mo -1.243 2.475 1.235", "Mo 1.243 1.235 -2.475", "Mo 1.243 1.235 2.475", "Mo -1.243 -2.475 -1.235", "Mo -1.243 -2.475 1.235", "Mo 1.243 -1.235 -2.475", "Mo 1.243 -1.235 2.475", "Al 3.716 0 -2.473", "Al 3.716 0 2.473", "Al -3.716 2.473 0", "Al -3.716 -2.473 0"]}}, "run_times": ["r²SCAN relaxation of the perfect crystal in our DFT code (8 atoms): 12 s on 8 vCPUs (AMD EPYC).", "r²SCAN relaxations from several starts, without symmetry, in our DFT code, 2 runs (64 atoms): 378 to 452 s each on 16 vCPUs (AMD EPYC).", "r²SCAN search for lower electronic states in our DFT code, 2 runs (64 atoms): 223 to 848 s each on 16 vCPUs (AMD EPYC, Intel Xeon).", "PBEsol stresses of the perfect crystal, for its volume, in our DFT code (8 atoms): 11 s on 8 vCPUs (AMD EPYC).", "PBEsol search for lower electronic states in our DFT code, 2 runs (64 atoms): 248 to 260 s each on 16 vCPUs (Intel Xeon, Intel Xeon 6975P-C).", "RPBE stresses of the perfect crystal, for its volume, in our DFT code (8 atoms): 11 s on 8 vCPUs (AMD EPYC).", "RPBE search for lower electronic states in our DFT code, 2 runs (64 atoms): 303 to 821 s each on 16 vCPUs (Intel Xeon, Intel Xeon 6975P-C).", "r²SCAN relaxation in our DFT code, 2 runs (216 atoms): 260 to 331 s each on 16 vCPUs (AMD EPYC 9755, Intel Xeon).", "r²SCAN residual resistivity in our DFT code, 6 runs (64 to 216 atoms): 65 to 488 s each on 16 vCPUs (AMD EPYC, Intel Xeon, Intel Xeon 6975P-C).", "PBEsol residual resistivity in our DFT code, 2 runs (216 atoms): 293 to 417 s each on 16 vCPUs (AMD EPYC, Intel Xeon 6975P-C).", "RPBE residual resistivity in our DFT code, 2 runs (216 atoms): 440 to 541 s each on 16 vCPUs (Intel Xeon, Intel Xeon 6975P-C).", "LAK stresses of the perfect crystal, for its volume, in our DFT code (8 atoms): 19 s on 8 vCPUs (AMD EPYC).", "LAK residual resistivity in our DFT code, 2 runs (216 atoms): 777 to 1,039 s each on 16 vCPUs (AMD EPYC 9755, Intel Xeon Platinum 8375C).", "r²SCAN single point on the perfect supercell in our DFT code, 2 runs (64 to 216 atoms): 9 to 62 s each on 16 vCPUs (AMD EPYC).", "PBEsol single point on the perfect supercell in our DFT code (216 atoms): 30 s on 16 vCPUs (AMD EPYC).", "RPBE single point on the perfect supercell in our DFT code (216 atoms): 44 s on 16 vCPUs (AMD EPYC).", "r²SCAN stresses of the perfect crystal, for its volume, in our DFT code (8 atoms): 13 s on 8 vCPUs (AMD EPYC)."]}